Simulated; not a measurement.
{"formula": "Hf0.925Si0.075O2", "space_group": "P2_1/c", "property": "random alloy", "of": {"alloy": "Hf1-xSixO2", "x": 0.075}, "method": {"name": "r²SCAN on a special quasirandom cell of 120 atoms, at 0 K and without the entropy of mixing; the gap is HSE06's without spin–orbit coupling, self-consistent on one k-point, plus what a dense mesh adds in the end members, and with degenerate band edges averaged", "program": "Our DFT code, and icet 4.0 for the arrangement"}, "notes": ["In our tests two codes' mixing energies differed by up to 1.3 meV per atom, which here would be 0.06 eV in the interaction parameter.", "The cell holds only 3 Si atoms, so it is a rough stand-in for a random alloy.", "The distances are means over each shared site's 7 nearest atoms.", "The formation energy is relative to hcp Hf, diamond Si and O₂ molecules.", "Our list of phases has no other structure of this formula, so none was compared.", "Coordinates of k are in the reciprocal axes of the conventional cell."], "caution": "Some of these results are doubtful; see the notes after them.", "structure": {"cell": {"a": 5.078, "b": 5.094, "c": 5.331, "beta": 98.7}, "sites": [[{"Hf": 0.925, "Si": 0.075}, "4e", 0.2287, 0.0401, 0.2909], ["O", "4e", 0.0517, 0.7459, 0.5425], ["O", "4e", 0.4381, 0.189, 0.6343]], "relaxed_in": "r²SCAN", "starting_structure": "one between the relaxed HfO2 and SiO2, both begun in the structure of HfO2, which is a measured one from the Crystallography Open Database"}, "values": {"band_gap_eV": 5.68, "band_gap_with_spin_orbit_eV": 5.68, "gap_type": null, "bowing_at_this_x_eV": null, "end_members_gaps_in_this_structure_eV": {"HfO2": 5.69}, "mixing_energy_meV_per_atom": 38.9, "interaction_parameter_eV_per_shared_site": 1.684, "formation_energy_eV_per_atom": -3.689, "density_g_per_cm3": 9.71, "volume_Å3_per_atom": 11.36, "volume_above_vegards_law_percent": 1.3, "mean_nearest_neighbour_distances_Å": {"Hf–O": 2.15, "Si–O": 2.05}}, "ground_state": {"method": "r²SCAN", "program": "our DFT code", "energy_above_hull_meV_per_atom": 60}, "repeats": [{"of": "a random alloy's supercell", "report": ["Where the record gives no value, any figure that this repeat has for it isn't a value either.", "VASP and our DFT code each calculated the alloy's cell and its end members' again in r²SCAN, with the atoms held. The cell had fewer k-points than for its values, whose error the two codes share.", "VASP's mixing energy is 0.7 meV per atom higher, and its forces on the cell differ by up to 0.07 eV/Å.", "On those k-points the cell's gap is 4.53 eV in VASP, and 4.57 in our DFT code. HSE06 wasn't repeated."], "run_times": {"this_calculation": ["Our DFT code, r²SCAN single point with band energies (120 atoms, 1 k-point, bands at 2 k-points): 27 s on 16 vCPUs (AMD EPYC).", "Our DFT code, r²SCAN single point with band energies, 2 runs (12 atoms, bands at 2 k-points): 10 s (420 k-points) and 11 s (280 k-points) on 4 vCPUs (AMD EPYC)."]}}], "notes_on_the_results": {"notes": ["The valence top has only 34% of its weight at Γ, unlike an end member's, so the gap counts as neither direct nor indirect. It may be narrower in a larger cell.", "The bowing has no value, since the end members' structures differ too much. Taken as they stand, the gaps would give 4.76 eV.", "That figure is of the gap from Γ to zone-boundary point k = (0.5, 0, 0), which is 5.69 eV in HfO2 and 10.01 in SiO2.", "In the form that it relaxes to, SiO2 has a gap of 7.86 eV.", "SiO2 relaxes far from this structure, into space group Pbcn, and the mixing energy and Vegard's law are taken from that form.", "Among measured and predicted phases the hull is of HfO2 (P2_1/c) and HfSiO4 (I4_1/amd), and lies 21 meV per atom below those end members.", "The structure is the supercell's average, in HfO2's symmetry, and the atoms lie up to 0.59 Å from its sites. A learned potential took the relaxation's first steps, and DFT finished it."], "on_the_method": {"known_error": "In our tests on crystals other than halides to which it gave 4 to 6 eV, HSE06 missed 14 measured band gaps by 0.4 eV on average, nearly always too narrow, and 28 edges of absorption by as much, either way."}}, "run_times": {"this_property": ["Our DFT code, r²SCAN single point, 8 runs (12 atoms): from 6 s (80 k-points) to 20 s (280 k-points) on 4 vCPUs, summing to 82 s.", "Our DFT code, r²SCAN relaxation, 5 runs (12 atoms): from 5 s (72 k-points, 2 steps) to 15 s (72 k-points, 6 steps) on 4 vCPUs, summing to 45 s.", "Our DFT code, r²SCAN relaxation (120 atoms, 2×2×2 k-mesh, 6 steps): 2.3 min on 16 vCPUs (AMD EPYC).", "Our DFT code, r²SCAN single point with band energies, 2 runs: 8 s (12 atoms, 72 k-points, bands at 147 k-points) and 39 s (120 atoms, 1 k-point, bands at 4 k-points) on 16 vCPUs.", "Our DFT code, r²SCAN single point with band energies, 7 runs (12 atoms): from 4 s (10 k-points, bands at 5 k-points) to 12 s (72 k-points, bands at 11 k-points) on 4 vCPUs, summing to 56 s.", "Our DFT code, r²SCAN+SOC single point with band energies (12 atoms, 48 k-points, bands at 15 k-points): 9 s on 16 vCPUs (Intel Xeon).", "Our DFT code, r²SCAN+SOC single point with band energies, 2 runs (12 atoms, 10 k-points, bands at 5 k-points): 7 to 15 s each on 4 vCPUs (AMD EPYC).", "The learned potential PET-MAD, first guess at the structure, which DFT may not use (12 atoms): 11 s on 4 vCPUs (AMD EPYC).", "The learned potential PET-MAD, relaxations of the shaken end members, with the choice of their supercell (120 atoms): 48 s on 4 vCPUs (Intel Xeon).", "Our DFT code, HSE06 single point with band energies, 4 runs (12 atoms, bands at 5 k-points): from 10 s (54 k-points) to 15 s (10 k-points) on 16 vCPUs (AMD EPYC), summing to 49 s.", "icet and the learned potential PET-MAD, search for a special quasirandom structure, and its relaxation to start DFT from (120 atoms): 95 s on 4 vCPUs (Intel Xeon).", "Our DFT code, HSE06 single point with unfolded bands (120 atoms, 1 k-point, bands at 4 k-points): 52 min on 16 vCPUs (AMD EPYC).", "Together these used 15 vCPU-hours.", "Of these, the runs added for a random alloy's supercell (methods run: r²SCAN, a learned potential, HSE06, r²SCAN+SOC) used 15 vCPU-hours.", "A calculation may also rest on runs that weren't added for it.", "Its runs, timed or not, include those on its pure end members."]}}